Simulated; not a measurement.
{"formula": "Mg3Pt2Au", "space_group": "P4/mmm", "property": "Mössbauer parameters", "of": {"nucleus": "197Au"}, "method": {"name": "r²SCAN", "program": "dft", "known_error": "Those of linear gold(I) were 11 to 38% too small, and those of square-planar gold(III) up to 1.9 mm/s off, most of all where the measured one is near zero."}, "notes": ["Spin–orbit coupling is left out, which can move the gradients at and beside Pt and Au. In our tests it moved some heavy elements' by next to nothing, and Bi's in Bi₂Se₃ by over half.", "The line was fitted to shifts from −1.47 to +2.45 mm/s, so one outside that range may be further off."], "structure": {"cell": {"a": 3.036, "c": 10.49}, "sites": [["Mg", "1a", 0, 0, 0], ["Mg", "2g", 0, 0, 0.3213], ["Pt", "2h", 0.5, 0.5, 0.1622], ["Au", "1d", 0.5, 0.5, 0.5]], "relaxed_in": "r²SCAN", "starting_structure": "a calculated one from the Alexandria database"}, "values": {"sites": {"Au": {"isomer_shift_mm_per_s": null, "quadrupole_splitting_mm_per_s": 0.95, "Vzz_1e21_V_per_m2": 9.0, "asymmetry": 0, "Vzz_axis": "along c"}}}, "ground_state": {"method": "r²SCAN", "program": "dft", "energy_above_hull_meV_per_atom": 9, "magnetic_order": "none"}, "notes_on_the_results": {"notes": ["The parameters are for atoms at rest. Velocities are for the γ ray of 77.3 keV. The splitting has the sign of eQVzz, for the ground level's tabulated quadrupole moment Q of +547 mb (Stone, IAEA, INDC(NDS)-0833, 2021).", "At Au the isomer shift comes out as +4.28 mm/s.", "By Löwdin's projections in the DFT code, Au's d orbitals hold 9.82 electrons, and dxy + dx²−y² − (dxz + dyz)/2 − dz² is −0.01, with z along the axis of Vzz. These counts move charge from anions to cations, so they compare only between sites with like neighbours, and to about 0.03 electron. A positive imbalance makes Vzz more positive, but uneven p orbitals, which aren't counted, often outweigh it.", "The isomer shift is against a source in Pt, from the density at the nucleus by a straight line that is fitted to the measured shifts of 12 sites. It misses those by nearly a fifth of their range, so the shift isn't given as a value."]}, "run_times": {"this_property": ["r²SCAN single point with electric field gradients (6 atoms, 4,000 k-points): 66 s on 4 vCPUs (Intel Xeon).", "r²SCAN single point with electric field gradients on a coarser k-mesh as a check (6 atoms, 1,936 k-points): 50 s on 4 vCPUs (Intel Xeon).", "r²SCAN single point (6 atoms, 864 k-points): 12 s on 4 vCPUs (AMD EPYC).", "Together these used 8.5 vCPU-minutes."]}}